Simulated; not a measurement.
{"property": "capture of carriers at a defect's level", "host": "wurtzite GaN", "formula": "GaN", "space_group": "P6_3mc", "defect": "Ca on a site of Ga next to a vacancy of Ga", "symbol": "Ca_Ga–v_Ga", "level": "(-2/-3)", "series": ["Capture at the levels of Ca_Ga–v_Ga in wurtzite GaN", "Capture at the (-2/-3) level of Ca_Ga in wurtzite GaN, alone and with a neighbouring defect", "Capture at the (-2/-3) level of v_Ga in wurtzite GaN, alone and with a neighbouring defect"], "method": "Every value is calculated by DFT, and not measured, in our plane-wave PAW DFT code. Each is under its method's name: the screened hybrid HSE06; DD-r²SCAN, which is r²SCAN with a share of 1/ε∞ = 0.184 of unscreened exact exchange; the middle-range hybrid HISS; or plain r²SCAN, whose gap is too narrow. The cell has 156 sites, on r²SCAN's lattice, with one mean-value k-point and smooth cutoffs centred on 480 eV (HSE06 and HISS) and 510 eV (DD-r²SCAN and r²SCAN). Each charge's start came from a search of many sites, shapes and spins in r²SCAN and HSE06, on an earlier build. HSE06 relaxed those starts. To find two states that a downhill path joins, one charge's structure is then given the other charge and relaxed. Each method relaxed both states at those spins, and followed each along the line through the minima, with closed shells kept unpolarised. Lower electronic states were searched for at both minima's structures, and not at the other points. The points take a looser SCF tolerance than the default, which moved a test's energy by under 0.2 meV. Where the carrier leaves its orbital on the defect, the difference of the two curves is extended as a straight line. Levels have Kumagai and Oba's correction (Phys. Rev. B 89, 195205), and count from that method's own band edges. The ions beyond the cell are added, as a second vibration that a point charge displaces, to the relaxation energies, Huang–Rhys factors, light, barriers and cross-sections. Cross-sections follow Alkauskas, Yan and Van de Walle (Phys. Rev. B 90, 075202), on each method's anharmonic curves. All take HSE06's electron–phonon coupling with the bands within 26 meV of the edge, uncorrected for the cell's charge, and a point charge's Sommerfeld factor at HSE06's harmonic mean mass. That analysis is by our own code. There is no spin–orbit coupling, dispersion term, vibrational entropy or narrowing of the gap by vibrations.", "lab_check": {"result": "This kind missed most of the marks that were set before it was compared with measurements. Only its levels passed. The figures are HSE06's, mostly for Si, Ge and GaN, and no gate oxide or silicon nitride was checked.", "levels": "Passed in HSE06 and DD-r²SCAN, and missed in the other two. 55 of 57 were found, and missed by 0.13 eV on average (10% of the gap), and by up to 0.67. DD-r²SCAN's missed by 0.13, HISS's by 0.18 and r²SCAN's by 0.28. Differences within a host missed by 0.14 eV, which is 90% of their mean size, though those over 0.2 eV had the right sign in 93% of pairs. The only three in oxides (Ga₂O₃ and ZnO) were all about 0.4 eV too shallow (34 to 71% of their depth). HSE06's gaps of GaN and AlN are 8% too narrow, and the other hybrids' 5 to 16% too wide. Oxides' gaps may be further off.", "relaxation_energies": "Missed. 20 were too large by 0.17 eV on average (53% of the measured mean), as an offset and not a factor, and the other hybrids' were larger still. In GaN about 0.07 eV of that comes from how the measured ones are defined. Changes within a host were good to 28%, and those over 0.1 eV had the right sign in 96% of pairs. Ten phonon energies were 37% too low, largely as they leave out the ions beyond the cell.", "light": "Missed. All 16 energies were too low, by 0.45 eV on average (17%; DD-r²SCAN's missed by 12% and HISS's by 11%) and by up to 1.3 in ZnO, though changes over 0.2 eV within a host all had the right sign. Ten widths in GaN were within 11% on average, but their order was unreliable.", "cross_sections": "Missed badly. 30 of 44 got a value. The 16 that release under three times their relaxation energy were off by a median factor of 10, and by up to 10⁵. The other 14 were off by a median factor of about 6,000, and by up to 10¹⁰ or more, nearly all too low, as were all 7 at attractive centres.", "barriers": "Missed. The cross-sections' own had a value for only 11, which missed by 0.02 eV on average, or as much as their size. Of the 16 classical barriers on the curves, 8 were under 0.1 eV, and the rest were 0.12 to 2.3 eV. So a high barrier or a small cross-section here doesn't show that the real capture is slow."}, "known_error": "A random sample, of 69 levels of 25 defects, was repeated in HSE06 in a cell about twice as large, at one k-point. In gaps over 2 eV the levels moved by 0.3% of the gap on average, the relaxation energies by 1.5% of their mean and the barriers by 5% of theirs. In narrower gaps those were 1.3%, 7% and 27%, the last mostly in a few cases. Cross-sections typically moved under twofold, but at worst by over 10⁵ (in Ge). By the later, fuller set of those repeats, about one in nine distances between the minima, and one in seven Huang–Rhys factors, moved by 10% or more. Searching 26 crossings in all coordinates changed their barriers by about 20% of their mean, and lowered 5 by over 0.1 eV. In a small cell, VASP's HSE06 repeated 172 sums of the two relaxation energies to 0.3% of their mean in the wider gaps, and to 0.5% in the narrower. In one more it ended in another electronic state, and was 55% higher. A barrier that rests on an extended curve is rough. Searching 61 defects again, with three times the random moves, found a lower state at 7 of their 183 stable charges (4%).", "definitions": "Q is the mass-weighted distance along the straight line from the higher charge's minimum (x = 0) to the lower's (x = 1). A charge's relaxation energy is its energy at the other's structure above its own minimum. Its phonon energy is from the cell's curvature along Q about that minimum, and its Huang–Rhys factor counts the phonons in its relaxation. A barrier on the curves is the least classical energy at which the two states meet, with the carrier at its band's edge. Tunnelling or a crossing off the line can make a real activation energy far lower, and a repulsive centre's field adds to it. Marcus's is (released − λ)²/4λ, for the mean relaxation energy λ, where the two are within twofold. A capture is inverted if it releases more than the final charge's relaxation energy. Light's energies are vertical ones, between the level and that band's edge. They're given where they lie in the gap and both charges keep the carrier on the defect, and don't show that it glows. A width is at half height, for a Gaussian. It takes one vibration along the line for all those in the cell, and so is narrower than they would give wherever soft and stiff ones both take part. A cross-section is for direct capture by many phonons alone, into one final structure, and is the coefficient over √(3kT/m), with the density-of-states mass. It leaves out capture through excited or hydrogen-like states, other vibrations, Auger capture and light, so a real one can be far larger. The carrier is taken to be in its band, though many oxides trap holes by themselves. A host's atom between the sites, with an empty site beside it, has sometimes just swung aside by about 1 Å, with its bonds whole. A small v is a vacancy.", "notes_with_values_in_HSE06_unless_they_name_another_method": ["Some of these results are doubtful; see the notes after them."], "band_gap_eV": {"HSE06": 3.21, "DD-r²SCAN": 3.69, "HISS": 4.06, "r²SCAN": 2.36}, "level_above_valence_band_eV": {"HSE06": 2.05, "DD-r²SCAN": 2.34, "HISS": 2.48, "r²SCAN": 1.59}, "distance_between_the_minima_u½Å": {"HSE06": 1.69, "DD-r²SCAN": 1.71, "HISS": 1.75, "r²SCAN": 1.37}, "longest_move_of_an_atom_Å": {"HSE06": 0.11, "DD-r²SCAN": 0.11, "HISS": 0.12, "r²SCAN": 0.08}, "part_of_each_relaxation_energy_from_ions_beyond_the_cell_eV": 0.14, "states": [{"charge": -2, "net_spin_μB": 2, "structure_in_HSE06": "One Ca lies 0.36 Å from a 4-fold site of Ga, with 5 N at 2.18 to 2.82 Å. A 4-fold site of Ga is empty, 2.86 Å from the Ca.", "relaxation_energy_eV": {"HSE06": 0.51, "DD-r²SCAN": 0.57, "HISS": 0.69, "r²SCAN": 0.35}, "phonon_energy_meV": {"HSE06": 35, "DD-r²SCAN": 36, "HISS": 38, "r²SCAN": 31}, "Huang_Rhys_factor": {"HSE06": 12.0, "DD-r²SCAN": 13.0, "HISS": 16.0, "r²SCAN": 8.1}}, {"charge": -3, "net_spin_μB": 1, "structure_in_HSE06": "One Ca lies 0.39 Å from a 4-fold site of Ga, with 5 N at 2.18 to 2.79 Å. A 4-fold site of Ga is empty, 2.84 Å from the Ca.", "relaxation_energy_eV": {"HSE06": 0.61, "DD-r²SCAN": 0.65, "HISS": 0.73, "r²SCAN": 0.42}, "phonon_energy_meV": {"HSE06": 38, "DD-r²SCAN": 39, "HISS": 41, "r²SCAN": 36}, "Huang_Rhys_factor": {"HSE06": 14.0, "DD-r²SCAN": 15.0, "HISS": 16.0, "r²SCAN": 9.2}}], "electron_capture": {"reaction": "Ca_Ga–v_Ga(-2) + e⁻ → Ca_Ga–v_Ga(-3)", "centre": "repulsive", "energy_released_eV": {"HSE06": 1.16, "DD-r²SCAN": 1.35, "HISS": 1.58, "r²SCAN": 0.77}, "barrier_rests_on_an_extended_curve_in": "HSE06, HISS and r²SCAN", "barrier_on_the_curves_eV": {"r²SCAN": 0.07}, "Marcus's_barrier_eV": {"HSE06": 0.16, "DD-r²SCAN": 0.22, "HISS": 0.26, "r²SCAN": 0.1}, "emitted_light_eV": {"HSE06": 0.55, "DD-r²SCAN": 0.7, "HISS": 0.84, "r²SCAN": 0.35}, "its_width_at_0_K_eV": {"HSE06": 0.41, "DD-r²SCAN": 0.42, "HISS": 0.45}, "absorbed_light_that_frees_the_carrier_eV": {"HSE06": 1.67, "DD-r²SCAN": 1.92, "HISS": 2.26, "r²SCAN": 1.12}, "doubts_on_the_cross_section": "With the coupling at Ca_Ga–v_Ga(-2) instead, HSE06 gives 1.2e-21 cm².", "direct_multiphonon_cross_section_at_300_K_cm²": {"HSE06": 4.2e-23, "DD-r²SCAN": 9.6e-24, "HISS": 3e-24, "r²SCAN": 1.2e-22}, "its_range_among_the_hybrids_in_decades": 1.1, "in_HSE06": {"coupling_eV_per_u½Å": 0.0003, "coupling_taken_at": "Ca_Ga–v_Ga(-3)", "Sommerfeld_factor_at_300_K": 0.0017, "coefficient_at_300_K_cm³_per_s": 1.1e-15, "cross_section_cm²": {"150 K": 3.1e-24, "450 K": 1.7e-22}, "its_activation_energy_near_300_K_eV": 0.09}}, "hole_capture": {"reaction": "Ca_Ga–v_Ga(-3) + h⁺ → Ca_Ga–v_Ga(-2)", "centre": "attractive", "energy_released_eV": {"HSE06": 2.05, "DD-r²SCAN": 2.34, "HISS": 2.48, "r²SCAN": 1.59}, "barrier_rests_on_an_extended_curve_in": "HSE06, DD-r²SCAN, HISS and r²SCAN", "Marcus's_barrier_eV": {"HSE06": 0.99, "DD-r²SCAN": 1.23, "HISS": 1.11, "r²SCAN": 0.95}, "emitted_light_eV": {"HSE06": 1.54, "DD-r²SCAN": 1.77, "HISS": 1.79, "r²SCAN": 1.25}, "its_width_at_0_K_eV": {"HSE06": 0.33, "DD-r²SCAN": 0.36, "HISS": 0.43, "r²SCAN": 0.31}, "absorbed_light_that_frees_the_carrier_eV": {"HSE06": 2.66, "DD-r²SCAN": 2.99, "HISS": 3.21, "r²SCAN": 2.01}, "doubts_on_the_cross_section": "In HSE06 the capture releases over three times its relaxation energy, where one vibration gives far too little, and other routes usually take over. An attractive centre often captures much faster through its hydrogen-like states.", "direct_multiphonon_cross_section_at_300_K_cm²": {"HSE06": 1.4e-23, "DD-r²SCAN": "under 1e-24", "HISS": 3.7e-23, "r²SCAN": 3.9e-21}, "in_HSE06": {"coupling_eV_per_u½Å": 0.027, "coupling_taken_at": "Ca_Ga–v_Ga(-2)", "Sommerfeld_factor_at_300_K": 35.0, "coefficient_at_300_K_cm³_per_s": 1.4e-16, "cross_section_cm²": {"150 K": 6.4e-24, "450 K": 6.8e-23}, "its_activation_energy_near_300_K_eV": 0.07}}, "agreement_between_methods": {"the_level_lies": {"in the gap's upper half": "HSE06, DD-r²SCAN, HISS and r²SCAN"}, "the_lower_barrier_on_the_curves_is": {"the electron's": "HSE06, DD-r²SCAN, HISS and r²SCAN"}, "the_electron's_capture_is": {"inverted": "HSE06, DD-r²SCAN, HISS and r²SCAN"}, "the_hole's_capture_is": {"inverted": "HSE06, DD-r²SCAN, HISS and r²SCAN"}, "range_of_λ_among_the_hybrids_as_percent_of_its_mean": 24}, "atoms_in_HSE06": {"orbital_that_takes_the_carrier": "By Löwdin's projections at x = 0.5 and one k-point, which can make like atoms differ, it has 63% on N6 (mostly p) and 9% on N1 (mostly p), and 4% on the half of the atoms that is furthest from the defect.", "bonds_and_near_distances_that_change_most_Å_from_-2_to_-3": ["N2–N1 3.267 → 3.347", "N6–Ga2 1.923 → 1.846", "Ga3–N6 1.924 → 1.849", "Ga1–N6 1.934 → 1.859", "N3–N2 3.589 → 3.648", "N3–N1 3.481 → 3.533", "N8–Ga1 1.917 → 1.955", "Ga1–N10 1.951 → 1.986", "Ga3–N9 1.925 → 1.960"], "shortest_distances_between_a_vacancy's_neighbours_Å": ["N–N 3.27 → 3.35 (3.18 in the perfect crystal)", "N–N 3.39 → 3.35 (3.18 in the perfect crystal)", "N–N 3.50 → 3.48 (3.18 in the perfect crystal)", "N–N 3.48 → 3.53 (3.18 in the perfect crystal)", "N–N 3.58 → 3.54 (3.18 in the perfect crystal)", "N–N 3.59 → 3.65 (3.18 in the perfect crystal)"], "columns": "atom | place at x = 0, in Å from the defect's middle | move to x = 1, in Å | moments at x = 0 and 1, in μB | Bader charges likewise", "nearest_atoms": ["Ca1 | -0.77 0.44 1.12 | 0.00 0.00 -0.03 | 0.03 0.03 | 1.48 1.48", "N1 | 0.80 -2.41 -1.77 | -0.02 -0.05 -0.01 | 0.08 0.02 | -1.63 -1.66", "N2 | 1.12 -0.64 0.95 | 0.00 0.00 0.05 | 0.74 0.74 | -1.27 -1.27", "N3 | -0.98 0.58 -1.69 | -0.04 0.00 0.00 | 0.02 0.00 | -1.68 -1.69", "N4 | -2.69 -0.60 0.73 | -0.01 -0.01 0.00 | 0.00 0.00 | -1.75 -1.75", "N5 | -0.82 2.63 0.74 | 0.00 0.01 0.00 | 0.00 0.00 | -1.75 -1.75", "N6 | 2.60 0.60 -1.83 | -0.07 -0.04 0.05 | 0.74 0.02 | -1.23 -1.66", "N7 | -0.81 0.47 3.49 | 0.00 0.00 -0.01 | 0.01 0.01 | -1.73 -1.73", "Ga1 | 2.35 0.46 -3.74 | 0.01 0.01 0.11 | 0.03 0.00 | 1.69 1.68", "N8 | 0.76 -0.44 -4.32 | 0.01 0.00 0.00 | 0.01 0.00 | -1.67 -1.68", "Ga2 | 2.34 2.35 -1.09 | 0.02 -0.08 -0.04 | 0.03 0.00 | 1.69 1.68", "Ga3 | 4.01 -0.49 -1.10 | -0.06 0.06 -0.04 | 0.03 0.00 | 1.69 1.69", "N9 | 3.97 -2.30 -1.76 | 0.00 0.01 0.00 | 0.00 0.00 | -1.69 -1.70", "N10 | 2.37 2.31 -4.36 | 0.00 0.00 0.00 | 0.01 0.00 | -1.69 -1.70"]}, "curves_in_HSE06": {"columns": "x | Q in u½Å | the cell's energy in eV above its own minimum, of Ca_Ga–v_Ga(-2) | of Ca_Ga–v_Ga(-3). Brackets mark a point that the curve leaves out, as one charge's electrons are changing their state there or before it, and a dash one that wasn't obtained.", "points": ["-2.55 | -4.30 | 2.586 | –", "-1.85 | -3.12 | 1.391 | –", "-1.20 | -2.03 | 0.597 | (1.695)", "-0.59 | -0.99 | 0.144 | (1.089)", "0.00 | 0.00 | 0.000 | 0.468", "0.25 | 0.42 | 0.025 | 0.268", "0.50 | 0.84 | 0.100 | 0.121", "0.75 | 1.27 | 0.218 | 0.031", "1.00 | 1.69 | 0.362 | 0.000", "1.54 | 2.60 | (0.651) | 0.146", "2.08 | 3.52 | – | 0.608", "2.63 | 4.45 | – | 1.406", "3.21 | 5.42 | – | 2.605"]}, "host_crystal": {"primitive_cell_Å": ["3.1839 0.0000 0.0000", "-1.5920 2.7574 0.0000", "0.0000 0.0000 5.1846"], "supercell_matrix": [[3, -1, 1], [-2, -3, 2], [1, -2, -2]], "nearest_image_Å": 12.6, "means_over_directions_in_r²SCAN": {"optical_permittivity": 5.43, "static_permittivity": 9.95, "mean_longitudinal_optical_phonon_meV": 91}, "masses_of_one_band_and_valley_in_HSE06": {"electron": {"density_of_states": 0.2, "harmonic_mean": 0.2}, "hole": {"density_of_states": 1.4, "harmonic_mean": 0.51}}}, "notes_on_the_results": {"notes_with_values_in_HSE06_unless_they_name_another_method": ["Ca_Ga–v_Ga(-2) is never the lowest charge (a negative U), by at least 0.17 eV: -1 and -3 are equal at 2.22 eV from the valence band's edge.", "In the search for starts this pair at -2 and -3 lay above its separated parts at every Fermi level, so there it isn't bound, and would last only while they can't move."]}, "run_times": ["HSE06 relaxation and search for lower electronic states in our DFT code, 3 runs (155 atoms): 29 to 33 s each on one H100.", "HSE06 in our DFT code: both charges' relaxations, the points of both curves, and the searches for lower electronic states (155 atoms): 221 s on one H100.", "HSE06 relaxation of the perfect supercell, and band edges in the primitive cell, in our DFT code (156 atoms): 19 s on one H200.", "HSE06 electron–phonon couplings with the band edges in our DFT code (155 atoms): 171 s on one H100.", "DD-r²SCAN in our DFT code: both charges' relaxations, the points of both curves, and the searches for lower electronic states (155 atoms): 264 s on one H100.", "DD-r²SCAN relaxation of the perfect supercell, and band edges in the primitive cell, in our DFT code (156 atoms): 17 s on one H200.", "HISS in our DFT code: both charges' relaxations, the points of both curves, and the searches for lower electronic states (155 atoms): 268 s on one H100.", "HISS relaxation of the perfect supercell, and band edges in the primitive cell, in our DFT code (156 atoms): 28 s on one H200.", "r²SCAN in our DFT code: both charges' relaxations, the points of both curves, and the searches for lower electronic states (155 atoms): 1,301 s on 32 vCPUs (Intel Xeon).", "r²SCAN relaxation of the perfect supercell, and band edges in the primitive cell, in our DFT code (156 atoms): 12 s on one H200."]}